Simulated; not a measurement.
{"film": "amorphous SiO₂ of ordinary density, built by bond switching", "guest": "Ca", "charge": "+2", "method": "Plane-wave PAW DFT in our DFT code, at Γ, in fixed periodic cells with one added atom of the guest. Many starts were proposed by a learned potential, and r²SCAN found every structure here, with a cutoff of 330 eV, coarse grids and a held total spin. Energies are single points at those structures, with a free spin and the program's search for lower electronic states, in r²SCAN, r²SCAN+rVV10 and PBEsol at 570 eV, and in HSE06 and DD-PBE0 at 510 eV. (The cutoffs are smooth, and the program's warnings quote their upper ends, 10% higher.) Another method may prefer another site, spin or path than r²SCAN's. DD-PBE0 is PBE0 with 1/ε∞ of exact exchange, here 0.47. A full shell with a wide gap was tested for a magnetic state only in r²SCAN. There is no spin–orbit coupling, and no thermal or zero-point term. A cell's highest filled and lowest empty Kohn–Sham levels are given where they lie at the guest, shifted for its images, which can put them outside the gap.", "cells": "The film is modelled by 5 periodic cells, with no surface, which were chosen from 12 for a low energy and a wide gap. Each was built from chosen groups, with no dangling bond, by Wooten, Winer and Weaire's bond switching on our own rough springs, at a chosen 2.2 g/cm³, so its chemistry is assumed, and a deposited film has more defects. The learned potential PET-MAD-S 1.6 then relaxed each, with or without a brief anneal, and kept whichever of 50 or more local disturbances lowered it, and r²SCAN+rVV10 relaxed it to zero stress. This record uses 2 of them.", "check_against_measurements": "This film and charge haven't been checked. In the method's main check, which it missed, singly charged ions' barriers in SiO₂ and As₂Se₃ were about a quarter too low. Six looser comparisons were from 56% too low to 31% too high, and four disputed or doubtful measurements were missed by factors of 2 to 9.", "known_errors": "Cells' barriers scatter by a median 21% of their mean. A missed chain leaves a barrier too high, and a missed site too low. Searched twice as hard from another seed, 11 barriers under 2.8 eV moved by a mean of 7% (37% at worst). Higher ones are usually too high: 11 moved by a mean of 12% (39% at worst), mostly downwards. The RPA, at r²SCAN's structures, differed from 113 full shells' barriers by a mean of 4%, and VASP's r²SCAN from 14 barriers by 1%. In cells four times as large, 9 barriers at charge +1 moved by a mean of 1.4%, and 3 other saddles weren't found again. Real films have rarer and deeper traps, and other defects, than a few small cells do.", "film_alone": {"atoms_in_a_cell": {"Si": 36, "O": 72}, "density_g_per_cm3": 2.27, "r²SCAN_permittivity_at_Γ_as_a_median_of_three_cells": {"static": 3.81, "optical": 2.13}, "gap_at_Γ_eV": {"r²SCAN": 6.45, "r²SCAN+rVV10": 6.32, "PBEsol": 5.72, "HSE06": 7.55, "DD-PBE0": 10.63}}, "definitions": "A cell's barrier is the highest top on the lowest chain of hops found that takes the guest from its lowest site to a site at least 10 Å away, and counts from the lowest site. The search, in r²SCAN, pulled the guest from the low sites in many directions, ran elastic bands between some of them, converged the saddles that mattered, and relaxed to both sides of each. The other methods were run only at the first site and r²SCAN's one or two highest tops, so they can miss their own highest. It's that atom's own barrier, with no field and no other defect. The charge is the whole cell's, and the barrier has no correction for its images. The film's strain energy is that of its atoms as they stand, with the guest taken away, over the untouched film. Its lasting change compares the last site with the first, each emptied and relaxed. Two of the film's atoms count as bonded up to 0.33 Å over their covalent radii's sum, unless both are Si, Ge, B or P and they share two or more N, O or C neighbours. A bond is listed as broken or made only if their distance also changes by over 0.5 Å, and a metal's contacts with metals, Si or Ge aren't listed.", "this_charge's_mean_energy_over_the_stablest_at_mid-gap_eV": {"r²SCAN": 0.0, "HSE06": 0.0}, "mean_barrier_eV": {"r²SCAN": 1.04, "r²SCAN+rVV10": 1.07, "PBEsol": 1.02, "HSE06": 0.99, "DD-PBE0": 1.1}, "methods_spread_percent_of_r²SCAN's": 11, "methods_agree_on_the_cells'_order": true, "rates": {"about": "log₁₀ of the rate a second of such a move, from each method's mean barrier, with an assumed prefactor of 10¹³ a second, no field, and the film and the charge unchanged. An error of 0.2 eV is 1.5 powers of ten at 400 °C.", "100 °C": {"r²SCAN": -1.0, "r²SCAN+rVV10": -1.5, "PBEsol": -0.8, "HSE06": -0.4, "DD-PBE0": -1.9, "r²SCAN's_slowest_and_fastest_cells": [-2.1, 0.0]}, "400 °C": {"r²SCAN": 5.2, "r²SCAN+rVV10": 5.0, "PBEsol": 5.4, "HSE06": 5.6, "DD-PBE0": 4.8, "r²SCAN's_slowest_and_fastest_cells": [4.6, 5.8]}}, "by_cell": {"cell 1": {"search": "217 pulls and 13 bands met 40 sites and 14 converged saddles, in 4,788 force calls, of which the last 3,711 gained little or nothing.", "barrier_eV": {"r²SCAN": 0.96, "r²SCAN+rVV10": 1.0, "PBEsol": 0.93, "HSE06": 0.92, "DD-PBE0": 1.1}, "r²SCAN": {"lowest_site": {"film's_bonds_changed": "none", "neighbours_Å": "O 2.35, O 2.37, O 2.41, O 2.59, O 2.62", "guest's_Bader_charge_e": 1.72, "cell's_moment_μB": 0, "lowest_empty_level": {"over_the_film's_valence_edge_eV": 4.31, "share_on_the_guest": 0.36}, "film's_strain_energy_eV": 1.37, "atoms_within_3.6_Å_of_the_guest_xyz": "O 0.49 2.11 0.90; O 1.35 -1.18 -1.56; O -1.65 0.19 -1.75; O -0.78 -2.42 0.46; O 2.59 -0.10 0.37; O -2.13 2.17 0.86; Si 2.91 -0.84 -1.07; O -0.39 2.41 -2.12; Si -0.84 2.62 1.74; Si -2.20 -1.30 -2.26; Si 0.68 -2.46 -2.42; Si -1.61 1.54 -2.73; O -0.86 -2.09 -2.71; Si 0.43 -3.56 0.28"}, "highest_top": {"distance_from_the_lowest_site_Å": 9.6, "film's_bonds_changed_since_then": "none", "neighbours_Å": "O 2.42, O 2.56, O 2.61", "guest's_Bader_charge_e": 1.78, "cell's_moment_μB": 0, "lowest_empty_level": {"over_the_film's_valence_edge_eV": 3.41, "share_on_the_guest": 0.76}, "film's_strain_energy_eV": 1.32, "atoms_within_3.6_Å_of_the_guest_xyz": "O -1.60 0.86 -1.60; O -2.34 -1.02 -0.11; O 1.89 -1.76 0.36; O 0.29 3.03 0.14; O 0.58 -1.86 2.47; O -0.24 -3.13 0.21; Si -2.83 -0.25 -1.47; O 2.44 1.93 -0.82; Si 0.99 -2.85 1.24"}, "hops": [{"top_eV": 0.31, "neighbours_at_the_top_Å": "O 2.28, O 2.40, O 2.53, O 2.54, O 2.68", "next_site_eV": 0.16, "neighbours_there_Å": "O 2.32, O 2.35, O 2.38, O 2.46, O 2.63, O 2.76", "guest_moves_Å": 2.0, "film's_largest_move_Å": 0.3}, {"top_eV": 0.86, "neighbours_at_the_top_Å": "O 2.50, O 2.53, O 2.69, O 2.71, O 2.94, O 2.95, O 2.96", "next_site_eV": 0.37, "neighbours_there_Å": "O 2.31, O 2.35, O 2.44, O 2.48, O 2.55, O 2.90", "guest_moves_Å": 4.4, "film's_largest_move_Å": 0.4}, {"top_eV": 0.91, "neighbours_at_the_top_Å": "O 2.42, O 2.50, O 2.56, O 2.63, O 2.70, O 2.79, O 3.00", "next_site_eV": 0.64, "neighbours_there_Å": "O 2.37, O 2.38, O 2.44, O 2.61, O 2.66, O 2.78", "guest_moves_Å": 4.4, "film's_largest_move_Å": 0.4, "lesser_sites_passed": 1}, {"top_eV": 0.96, "neighbours_at_the_top_Å": "O 2.42, O 2.56, O 2.61", "next_site_eV": 0.47, "neighbours_there_Å": "O 2.42, O 2.52, O 2.52, O 2.72, O 2.83", "guest_moves_Å": 4.9, "film's_largest_move_Å": 0.4, "lesser_sites_passed": 2}, {"top_eV": 0.83, "neighbours_at_the_top_Å": "O 2.37, O 2.46, O 2.50, O 2.60, O 2.84", "next_site_eV": 0.8, "neighbours_there_Å": "O 2.39, O 2.47, O 2.55, O 2.58, O 2.71", "guest_moves_Å": 2.3, "film's_largest_move_Å": 0.3}], "film's_bonds_changed_at_the_end": "none", "lasting_change_in_the_film_eV": 0.0}}, "cell 2": {"search": "183 pulls and 11 bands met 33 sites and 14 converged saddles, in 4,379 force calls, of which the last 3,692 gained little or nothing.", "barrier_eV": {"r²SCAN": 1.12, "r²SCAN+rVV10": 1.15, "PBEsol": 1.1, "HSE06": 1.05, "DD-PBE0": 1.1}, "r²SCAN": {"lowest_site": {"film's_bonds_changed": "none", "neighbours_Å": "O 2.39, O 2.40, O 2.42, O 2.48, O 2.54, O 2.68", "guest's_Bader_charge_e": 1.7, "cell's_moment_μB": 0, "film's_strain_energy_eV": 1.44, "atoms_within_3.6_Å_of_the_guest_xyz": "O 2.17 0.51 -0.85; O -0.72 2.09 0.94; O -0.41 -2.36 0.40; O 0.32 0.05 -2.46; O 1.91 -1.50 0.74; O 1.59 1.37 1.67; O -2.81 1.15 0.05; Si -2.23 1.62 1.47; Si 3.08 -0.52 0.10; O -2.01 0.30 2.38; Si 1.91 0.51 -2.49; Si 0.52 2.58 1.88; Si 1.06 -2.91 0.95; Si -1.91 -2.98 0.02"}, "highest_top": {"distance_from_the_lowest_site_Å": 2.9, "film's_bonds_changed_since_then": "none", "neighbours_Å": "O 2.36, O 2.47, O 2.55, O 2.59, O 2.80", "guest's_Bader_charge_e": 1.75, "cell's_moment_μB": 0, "lowest_empty_level": {"over_the_film's_valence_edge_eV": 3.7, "share_on_the_guest": 0.67}, "film's_strain_energy_eV": 1.5, "atoms_within_3.6_Å_of_the_guest_xyz": "O -1.22 -0.57 1.93; O 1.35 -0.57 -1.99; O 1.59 -1.99 0.20; O 0.57 1.17 2.24; O -0.29 -2.38 -1.46; Si 1.31 -2.13 -1.42; Si -0.02 -0.18 2.97; O 1.10 -1.29 2.87; O 2.15 2.48 0.80; Si 2.14 1.78 2.25"}, "hops": [{"top_eV": 0.68, "neighbours_at_the_top_Å": "O 2.24, O 2.30, O 2.35, O 2.59, O 2.94", "next_site_eV": 0.49, "neighbours_there_Å": "O 2.35, O 2.36, O 2.44, O 2.50, O 2.71", "guest_moves_Å": 2.6, "film's_largest_move_Å": 0.3}, {"top_eV": 1.12, "neighbours_at_the_top_Å": "O 2.36, O 2.47, O 2.55, O 2.59, O 2.80", "next_site_eV": 0.3, "neighbours_there_Å": "O 2.29, O 2.46, O 2.52, O 2.58, O 2.71, O 2.83", "guest_moves_Å": 6.5, "film's_largest_move_Å": 0.3, "lesser_sites_passed": 2}, {"top_eV": 0.89, "neighbours_at_the_top_Å": "O 2.24, O 2.44, O 2.56, O 2.99", "next_site_eV": 0.53, "neighbours_there_Å": "O 2.36, O 2.38, O 2.39, O 2.47", "guest_moves_Å": 4.1, "film's_largest_move_Å": 0.4, "lesser_sites_passed": 1}, {"top_eV": 0.78, "neighbours_at_the_top_Å": "O 2.36, O 2.42, O 2.86, O 2.88, O 2.98, O 2.99", "next_site_eV": 0.49, "neighbours_there_Å": "O 2.35, O 2.36, O 2.44, O 2.50, O 2.71", "guest_moves_Å": 2.0, "film's_largest_move_Å": 0.2}], "film's_bonds_changed_at_the_end": "none", "lasting_change_in_the_film_eV": 0.0}}}, "run_times": ["further relaxations at one charge, in r²SCAN at the searches' cutoff, in our DFT code, 2 runs (109 atoms): 1,065 to 1,990 s each on 8 vCPUs (Intel Xeon).", "a stretch of the search for hops, in r²SCAN at the searches' cutoff, in our DFT code, 2 runs (109 atoms): 3,786 to 4,020 s each on 16 vCPUs (AMD EPYC).", "single points in r²SCAN, with the search for lower states, in our DFT code, 6 runs (108 to 109 atoms): 126 to 620 s each on 8 vCPUs (AMD EPYC, Intel Xeon).", "single points in r²SCAN, then r²SCAN+rVV10, then PBEsol, with the search for lower states, in our DFT code, 5 runs (109 atoms): 78 to 257 s each on 8 vCPUs (AMD EPYC, Intel Xeon).", "single points in HSE06, then DD-PBE0, with the search for lower states, in our DFT code, 5 runs (109 atoms): 15 to 19 s each on one H100.", "relaxations of the film with the guest taken out, in r²SCAN at the searches' cutoff, in our DFT code, 2 runs (108 atoms): 292 to 348 s each on 4 vCPUs (Intel Xeon).", "bands that could complete a lower chain, in r²SCAN at the searches' cutoff, in our DFT code (109 atoms): 15 s on one H100."]}